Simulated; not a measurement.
{"formula": "Th3P4", "space_group": "I-43d", "property": "spin–orbit splittings at the band edges", "method": {"name": "r²SCAN with spin–orbit coupling", "program": "dft", "known_error": "In our tests on 11 semiconductors with no atom heavier than tellurium, r²SCAN's split-off energies were typically 5% under the measured ones (in Carrier and Wei, arXiv:cond-mat/0403409), while its gaps are usually too narrow, and its spin splittings have had only one test against measurement (Sakano et al., arXiv:1205.3005)."}, "notes": ["The bands, and so the gap, were made self-consistent with spin–orbit coupling, with no atom moved.", "Coordinates of k are in the reciprocal axes of the conventional cell.", "The remaining notes are on the crystal's structure and ground state.", "With spin–orbit coupling a gap in r²SCAN is usually too narrow, so it needn't be nearer the real one than the gap without."], "values": {"r²SCAN_gap_without_the_coupling_eV": 0.53, "r²SCAN_gap_with_the_coupling_eV": 0.43, "valence_top_at": "near k = (0.37, 0, 0)", "conduction_bottom_at": "near k = (0.01, 0.01, 0)", "valence_spin_splitting_meV": 0, "conduction_spin_splitting_meV": 2}, "measured": ["The measured band gap is 0.44 eV, at an unstated temperature, taken here to be of the form with space group I-43d (quoted by Shein and Ivanovskii, arXiv:1009.4282, 2010).", "A measured gap includes the effects of vibrations and of spin–orbit coupling, which usually narrow it, and an optical one is lower again by the exciton's binding. Where the gap is indirect, a value that isn't said to be direct or indirect may be the lowest direct gap.", "Measured: band gap 0.44 eV (experimental value quoted from Schoenes et al.).", "Measured: band gap 0.43 eV (Th3P4 type)."], "structure": {"cell": {"a": 8.674}, "sites": [["Th", "12a", 0.375, 0, 0.25], ["P", "16c", 0.078, 0.078, 0.078]], "relaxed_in": "r²SCAN", "starting_structure": "a measured one from the Crystallography Open Database"}, "ground_state": {"method": "r²SCAN", "program": "dft", "energy_above_hull_meV_per_atom": 0, "magnetic_order": "none"}, "notes_on_the_results": {"notes": ["Without the coupling, neither edge is a threefold level that lies clear of the other bands, so no split-off energy is given.", "Spins at the valence edge: the band's two branches lie within 1 meV of each other. The edge is a valley away from the k-points at which time reversal makes them meet, so it has no linear coefficient.", "Spins at the conduction edge: the band's two branches lie 2.0 meV apart. The edge lies 0.011 Å⁻¹ from Γ, where time reversal makes them meet, and 1.1 meV lower than the band there. At Γ the level is fourfold, or nearly, so no one linear coefficient describes it. In the directions that were tried, a step of 0.004 Å⁻¹ parts the two levels nearest the gap as an α of up to 0.09 eV Å would, which doesn't count.", "The remaining notes are on the crystal's structure and ground state.", "At its size, the gap in r²SCAN is typically 20 to 40% too narrow, by our tests, and can be under half the real one."]}, "run_times": {"this_property": ["r²SCAN+SOC single point with band energies (14 atoms, 4×4×4 k-mesh, with a search for the band edges over many further k-points): 1.9 min on 16 vCPUs (Intel Xeon)."]}}